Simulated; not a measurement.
{"material": "PtAl₂ on Si(111)", "family": "metallic compounds on silicon and germanium", "design": {"semiconductor": "Si", "face": "(111)", "contact": "PtAl2"}, "name": "PtAl₂ on Si(111)", "semiconductor": "Si", "semiconductor_face": "(111)", "contact": "PtAl2", "contact_structure": "relaxed from COD 9009032", "contact_space_group": "Fm-3m", "spin": "none, so any magnetic order is left out", "terminating_element": null, "segregated_element": null, "method": "Periodic cells of alternating semiconductor and contact, each with two interfaces and its own orientation of the contact, which takes the strain. The learned potential PET-MAD chose each cell's endings and arrangement. Our DFT code then relaxed all but the semiconductor's middle in r²SCAN (PAW, 480 eV). A barrier joins r²SCAN's Fermi level to the bulk's HSE06 band edges through the electrostatic potential in that middle, with spin–orbit coupling in the valence edge. It and the interface energy are means of the cell's two interfaces. The interface energy is against the bulk semiconductor and the strained contact, whose strain energy is the learned potential's, at the chemical potentials given, which are in the middle of any range that is left free, and against the pure element for any added atoms. That with no reservoir has each cell at the potentials that favour it least, of those that the two crystals allow. A relaxation has settled once its forces are under 0.12 eV/Å and the next step promises under 0.03 eV, or once they are under 0.35 eV/Å and two steps have gained under 0.03 eV.", "check_against_measurements": {"summary": "This method failed its comparison with measurements on such contacts. Against published barriers of 12 compound contacts on Si and Ge, half of them sputtered nitrides and most with one reading, it was 0.30 eV off (root mean square). The difference between two contacts was 0.36 eV off, which is worse than the 0.26 eV of predicting none, and had the right sign in only 7 of 18 pairs that differ by 0.2 eV or more. Three of the nitrides, including the worst miss, had an amorphous layer at the interface, which the calculation lacks, but it fails without them too. SiGe and interface energies are unchecked. So these values are this method's, and aren't known to be a real contact's.", "properties": {}}, "notes": ["with one cell, the barrier is that of the arrangement found, and another search could give a different one", "every interface is clean and at 0 K; the search lets the outer 3 to 4 Å of each crystal mix, which for a reactive metal can take up most or all of the contact, as that may be only 11 Å thick", "the search is short and can miss the lowest arrangement, and the barriers have no image lowering or band bending", "the k-mesh is shifted to leave out the zone's centre, so states at a band's very edge aren't sampled; a negative barrier means that the Fermi level lies in the band, and its size is rough", "VASP supplied the band edges' small steps from the k-mesh to the true extrema, and the spin–orbit shift"], "electron_barrier_eV": 0.76, "hole_barrier_eV": 0.36, "hse06_band_gap_eV": 1.12, "interface_energy_J_per_m2": 0.73, "interface_energy_with_no_reservoir_J_per_m2": 1.18, "values_are": "means over the cells", "cells_without_a_result": 0, "barrier_standard_error_eV": 0.14, "barrier_standard_error_is": "from the 0.14 eV by which such a contact's cells usually scatter", "chemical_potentials_against_the_elements_eV": {"Si": 0.0, "Pt": -1.45, "Al": -0.73}, "cells": [{"contact_face": "(111)", "contact_strains_percent": [6.4, 6.4], "area_angstrom2": 51.3, "formula": "Al26Pt15Si60", "electron_barrier_eV": 0.76, "hole_barrier_eV": 0.36, "interface_energy_J_per_m2": 0.73, "k_mesh": [4, 4, 1], "largest_force_eV_per_angstrom": 0.046, "relaxation_settled": true, "thickest_mixed_layer_angstrom": 0.3, "contact_atoms": 41, "contact_atoms_over_3.6_angstrom_from_the_semiconductors": 27, "structure_from_the_learned_potential": {"lattice_angstrom": [[7.693, 0.0, 0.0], [-3.846, 6.662, 0.0], [0.009, 2.215, 37.798]], "species": ["Pt", "Pt", "Pt", "Al", "Al", "Al", "Al", "Al", "Al", "Pt", "Pt", "Pt", "Si", "Al", "Si", "Si", "Si", "Si", "Si", "Si", "Si", "Si", "Si", "Si", "Si", "Si", "Si", "Si", "Si", "Si", "Si", "Si", "Si", "Si", "Si", "Si", "Si", "Si", "Si", "Si", "Si", "Si", "Si", "Si", "Si", "Si", "Si", "Si", "Si", "Si", "Si", "Si", "Si", "Si", "Si", "Si", "Si", "Si", "Si", "Si", "Si", "Si", "Si", "Si", "Si", "Si", "Si", "Si", "Si", "Si", "Si", "Al", "Si", "Si", "Pt", "Pt", "Pt", "Al", "Al", "Al", "Al", "Al", "Al", "Pt", "Pt", "Pt", "Al", "Al", "Al", "Al", "Al", "Al", "Pt", "Pt", "Pt", "Al", "Al", "Al", "Al", "Al", "Al"], "cartesian_positions_angstrom": [[-0.646, 3.331, -17.233], [3.216, 5.55, -17.233], [3.208, 1.096, -17.233], [0.635, 1.13, -16.498], [4.474, 3.312, -16.496], [0.666, 5.545, -16.494], [-0.72, 3.427, -14.746], [3.161, 0.988, -14.747], [3.339, 5.566, -14.746], [0.614, 1.278, -13.909], [4.356, 3.21, -13.906], [0.812, 5.481, -13.904], [1.924, 3.324, -13.639], [5.773, 1.104, -13.567], [-1.916, 5.551, -13.522], [0.113, 2.06, -11.522], [1.741, 5.554, -11.52], [3.952, 2.392, -11.523], [-1.914, 5.554, -11.233], [1.937, 3.336, -10.653], [3.754, 6.562, -10.611], [-1.767, 3.296, -10.611], [3.816, 0.146, -10.611], [1.93, 3.334, -8.268], [-1.861, 3.313, -8.249], [3.808, 6.628, -8.248], [3.842, 0.06, -8.248], [3.874, 4.409, -7.473], [0.026, 4.478, -7.473], [1.889, 1.112, -7.472], [5.775, 1.112, -7.438], [1.923, 1.11, -5.104], [0.0, 4.442, -5.104], [5.77, 1.11, -5.104], [3.846, 4.442, -5.104], [3.846, 2.221, -4.318], [1.923, 5.552, -4.318], [0.0, 2.221, -4.318], [-1.923, 5.552, -4.318], [3.846, 2.221, -1.963], [1.923, 5.552, -1.963], [0.0, 2.221, -1.963], [-1.923, 5.552, -1.963], [-1.923, 3.331, -1.178], [-3.846, 6.662, -1.178], [1.923, 3.331, -1.178], [0.0, 6.662, -1.178], [-1.923, 3.331, 1.178], [-3.846, 6.662, 1.178], [1.923, 3.331, 1.178], [0.0, 6.662, 1.178], [0.0, 4.442, 1.963], [1.923, 1.11, 1.963], [3.846, 4.442, 1.963], [5.77, 1.11, 1.963], [0.0, 4.442, 4.318], [1.923, 1.11, 4.318], [3.846, 4.442, 4.318], [5.77, 1.11, 4.318], [1.923, 5.552, 5.104], [3.846, 2.221, 5.104], [-1.923, 5.552, 5.104], [0.0, 2.221, 5.104], [3.878, 2.093, 7.464], [1.917, 5.55, 7.482], [0.082, 2.318, 7.465], [-2.057, 5.582, 7.464], [5.761, 3.332, 8.099], [-0.104, 6.514, 8.375], [2.095, 3.317, 8.377], [7.606, 0.159, 8.374], [1.922, 5.555, 10.307], [5.768, 3.331, 10.389], [1.92, 1.114, 10.508], [-0.603, 5.718, 10.761], [3.039, 3.288, 10.762], [-0.52, 0.991, 10.762], [4.516, 5.437, 11.589], [4.57, 1.194, 11.59], [0.526, 3.367, 11.589], [-0.637, 5.577, 13.34], [-0.622, 1.099, 13.341], [3.185, 3.325, 13.341], [4.486, 5.543, 14.08], [4.496, 1.114, 14.08], [0.634, 3.337, 14.079], [1.923, 1.113, 14.792], [5.77, 3.333, 14.754], [1.923, 5.554, 14.781], [4.492, 5.551, 16.616], [4.492, 1.109, 16.616], [0.646, 3.33, 16.616], [1.927, 1.106, 17.337], [5.773, 3.327, 17.31], [1.927, 5.547, 17.321], [3.208, 3.329, 18.027], [-0.636, 5.55, 18.027], [7.055, 1.107, 18.028], [1.936, 1.102, 19.891], [5.781, 3.324, 19.853], [1.935, 5.544, 19.86]]}, "structure_relaxed_in_r2scan": {"lattice_angstrom": [[7.693, 0.0, 0.0], [-3.846, 6.662, 0.0], [0.008, 2.23, 37.711]], "species": ["Pt", "Pt", "Pt", "Al", "Al", "Al", "Al", "Al", "Al", "Pt", "Pt", "Pt", "Si", "Al", "Si", "Si", "Si", "Si", "Si", "Si", "Si", "Si", "Si", "Si", "Si", "Si", "Si", "Si", "Si", "Si", "Si", "Si", "Si", "Si", "Si", "Si", "Si", "Si", "Si", "Si", "Si", "Si", "Si", "Si", "Si", "Si", "Si", "Si", "Si", "Si", "Si", "Si", "Si", "Si", "Si", "Si", "Si", "Si", "Si", "Si", "Si", "Si", "Si", "Si", "Si", "Si", "Si", "Si", "Si", "Si", "Si", "Al", "Si", "Si", "Pt", "Pt", "Pt", "Al", "Al", "Al", "Al", "Al", "Al", "Pt", "Pt", "Pt", "Al", "Al", "Al", "Al", "Al", "Al", "Pt", "Pt", "Pt", "Al", "Al", "Al", "Al", "Al", "Al"], "cartesian_positions_angstrom": [[-0.656, 3.305, -17.2], [3.198, 5.525, -17.211], [3.2, 1.065, -17.224], [0.62, 1.1, -16.51], [4.461, 3.274, -16.51], [0.654, 5.506, -16.494], [-0.739, 3.468, -14.696], [3.168, 0.975, -14.715], [3.372, 5.573, -14.701], [0.623, 1.333, -13.953], [4.329, 3.176, -13.959], [0.855, 5.492, -13.936], [1.951, 3.361, -13.72], [5.796, 1.136, -13.633], [-1.891, 5.615, -13.493], [0.108, 2.035, -11.521], [1.716, 5.533, -11.506], [3.953, 2.413, -11.517], [-1.909, 5.574, -11.2], [1.919, 3.311, -10.637], [3.733, 6.544, -10.607], [-1.762, 3.309, -10.616], [3.819, 0.166, -10.603], [1.923, 3.326, -8.261], [-1.861, 3.315, -8.255], [3.798, 6.624, -8.246], [3.84, 0.065, -8.243], [3.869, 4.406, -7.475], [0.021, 4.482, -7.474], [1.879, 1.106, -7.472], [5.771, 1.118, -7.437], [1.923, 1.11, -5.104], [0.0, 4.442, -5.104], [5.77, 1.11, -5.104], [3.846, 4.442, -5.104], [3.846, 2.221, -4.318], [1.923, 5.552, -4.318], [0.0, 2.221, -4.318], [-1.923, 5.552, -4.318], [3.846, 2.221, -1.963], [1.923, 5.552, -1.963], [0.0, 2.221, -1.963], [-1.923, 5.552, -1.963], [-1.923, 3.331, -1.178], [-3.846, 6.662, -1.178], [1.923, 3.331, -1.178], [0.0, 6.662, -1.178], [-1.923, 3.331, 1.178], [-3.846, 6.662, 1.178], [1.923, 3.331, 1.178], [0.0, 6.662, 1.178], [0.0, 4.442, 1.963], [1.923, 1.11, 1.963], [3.846, 4.442, 1.963], [5.77, 1.11, 1.963], [0.0, 4.442, 4.318], [1.923, 1.11, 4.318], [3.846, 4.442, 4.318], [5.77, 1.11, 4.318], [1.923, 5.552, 5.104], [3.846, 2.221, 5.104], [-1.923, 5.552, 5.104], [0.0, 2.221, 5.104], [3.879, 2.079, 7.464], [1.926, 5.57, 7.474], [0.099, 2.335, 7.465], [-2.07, 5.572, 7.468], [5.759, 3.319, 8.073], [-0.103, 6.492, 8.373], [2.116, 3.347, 8.364], [7.593, 0.177, 8.372], [1.9, 5.543, 10.321], [5.736, 3.287, 10.363], [1.902, 1.091, 10.629], [-0.592, 5.775, 10.812], [2.987, 3.266, 10.802], [-0.502, 0.98, 10.795], [4.513, 5.406, 11.546], [4.586, 1.213, 11.571], [0.485, 3.398, 11.554], [-0.61, 5.612, 13.364], [-0.6, 1.133, 13.349], [3.2, 3.368, 13.353], [4.502, 5.572, 14.052], [4.524, 1.148, 14.081], [0.657, 3.371, 14.064], [1.951, 1.142, 14.779], [5.789, 3.375, 14.706], [1.957, 5.596, 14.747], [4.496, 5.547, 16.586], [4.48, 1.088, 16.614], [0.652, 3.308, 16.591], [1.93, 1.096, 17.324], [5.781, 3.328, 17.256], [1.931, 5.546, 17.271], [3.223, 3.349, 17.956], [-0.621, 5.541, 17.982], [7.057, 1.109, 17.971], [1.916, 1.077, 19.867], [5.768, 3.301, 19.794], [1.916, 5.517, 19.805]]}}], "notes_on_the_results": {"notes": ["the search could add or remove atoms at the chemical potentials given, as if from a reservoir, and the interface energy includes what that gained; had the two crystals been their only source, with pure elements left over, the same cells would give 1.18 J/m², or less if those elements reacted in turn"]}, "run_times": ["structure search with the learned potential PET-MAD (101 atoms): 798 s on 16 vCPUs (AMD EPYC).", "r²SCAN relaxation in our DFT code (101 atoms): 105 s on 16 vCPUs (Intel Xeon).", "r²SCAN single point in our DFT code (101 atoms): 244 s on 16 vCPUs (Intel Xeon)."]}